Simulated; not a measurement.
{"formula": "CrFe2Pd8", "space_group": "C2/m", "property": "magnetic ground state among collinear orders", "method": {"name": "r²SCAN", "program": "dft", "known_error": "On metals of V to Ni other than oxides and halides in our tests, it told rightly whether a magnet has a net moment or is an antiferromagnet in 82 of 96, made strong magnets' net moments 14% too large on average, and gave moments to 13 of 22 that have no magnetic order. Its competing phases and elements may have used any of our builds. Put on one zero, their energies agreed within 0.13 meV per atom in nine of ten, but about one magnetic run in fifty ended in another state."}, "notes": ["The moments are spins alone, and a site's is that within a sphere whose radius is about 0.4 of its atom's shortest bond.", "A label such as Pd1 counts that element's sites, in the structure's order.", "Moments that are too large can reverse the polarisation's sign, as they do in iron.", "r²SCAN puts the magnetic metals Cr, Fe and Co too low in energy beside many of their compounds, so one that has been made can seem unstable, most of all where that element is among its competing phases.", "In our tests r²SCAN made most magnetic metals' net moments too large, a few by over half. A weak moment can be several times too large, and even a large one may not be real."], "caution": "Some of these results are doubtful; see the notes after them.", "values": {"magnetic_order": "ferrimagnetic", "kind_of_order_is_decided_in_this_method": true, "net_moment_μB_per_formula_unit": 4.6, "magnetisation_T": 0.34, "site_moments_μB": {"Cr": -3.41, "Fe": 3.49, "Pd1": 0.23, "Pd2": 0.21, "Pd3": 0.22, "Pd4": 0.16}, "spin_polarisation_at_fermi_level_percent": -58, "list_of_orders": [{"order": "the ground state's order (spins opposed in none of the Fe–Fe pairs at 2.94 Å, all of the Cr–Fe pairs at 3.81 Å and none of the Fe–Fe pairs at 4.59 Å)", "energy_meV_per_magnetic_atom": -94}, {"order": "spins opposed in none of the Fe–Fe pairs at 2.94 Å, all of the Cr–Fe pairs at 3.81 Å and all of the Fe–Fe pairs at 4.59 Å", "energy_meV_per_magnetic_atom": -31}, {"order": "spins opposed in all of the Fe–Fe pairs at 2.94 Å, none of the Cr–Fe pairs at 3.81 Å and all of the Fe–Fe pairs at 4.59 Å", "energy_meV_per_magnetic_atom": -23}, {"order": "parallel spins", "energy_meV_per_magnetic_atom": 0}]}, "structure": {"cell": {"a": 13.769, "b": 3.936, "c": 6.164, "beta": 106.98}, "sites": [["Cr", "2a", 0, 0, 0], ["Fe", "4i", 0.277, 0, 0.349], ["Pd", "4i", 0.0996, 0, 0.4603], ["Pd", "4i", 0.1802, 0, 0.918], ["Pd", "4i", 0.3538, 0, 0.7947], ["Pd", "4i", 0.4557, 0, 0.2673]], "relaxed_in": "r²SCAN", "starting_structure": "a calculated one from the Alexandria database"}, "ground_state": {"method": "r²SCAN", "program": "dft", "energy_above_hull_meV_per_atom": 6}, "notes_on_the_results": {"notes": ["By their coarse meshes of k-points, the list's energies can be several meV off.", "The polarisation is averaged over about 0.1 eV, and is negative since it favours the minority spin.", "Spins are parallel out to 2.95 Å, and opposed in all of the Cr–Fe pairs at 3.79 Å and in none of the Cr–Cr pairs at 3.94 Å.", "This is the lowest state found from 13 collinear starts. The list's distances and energies, per Cr or Fe atom, are from rougher runs with fewer k-points, on the structure relaxed from parallel spins. With the two compared states relaxed and with the full k-points, this state lies 99 meV per Cr or Fe atom below parallel spins. The list leaves out further states, from −22 up."]}}